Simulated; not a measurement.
{"formula": "Sc2GaN", "space_group": "R-3m", "property": "vacancy", "of": {"defect": "Sc vacancy", "charge": 0}, "method": {"name": "r²SCAN supercell, relaxed in a fixed cell", "program": "dft", "known_error": "In 25 pure metals the vacancy's energy was 0.3 eV from the measured one on average and up to 1.1 eV off; no alloy or metallic compound was checked, and of magnetic compounds only two oxides, whose O vacancies were 0.3 and 0.9 eV too high."}, "notes": ["It is in a supercell of 48 atoms that repeats every 9.7 Å.", "In the compound the chemical potential of Sc is at most its element's, and wherever it is lower, the vacancy costs less by as much."], "structure": {"cell": {"a": 3.225, "c": 20.847}, "sites": [["Sc", "6c", 0, 0, 0.2258], ["Ga", "3a", 0, 0, 0], ["N", "3b", 0, 0, 0.5]], "relaxed_in": "r²SCAN", "starting_structure": "a guess, made by putting other elements into a known structure and scaling its cell"}, "values": {"formation_energy_with_its_atom_put_in_its_element_eV": 3.66, "the_same_with_no_atom_moved_eV": 4.61, "element_as": "hcp Sc (space group P6_3/mmc, ferromagnetic in r²SCAN, unlike the real metal; the moments lower that metal by about 40 meV per Sc atom)", "change_of_net_moment_muB": 0.0}, "ground_state": {"method": "r²SCAN", "program": "dft", "energy_above_hull_meV_per_atom": 86, "magnetic_order": "none"}, "notes_on_the_results": {"notes": ["Relaxing moves the nearest atoms: 3 N by 0.19 Å outwards.", "A learned potential (PET-OMat) gave DFT its first guess, and found no other low minimum by pushing the atoms around this vacancy."]}, "run_times": {"this_property": ["The learned potential PET-OMat, relaxations of a supercell with a vacancy (47 atoms, 1 defect position): 24 s on 16 vCPUs (AMD EPYC).", "r²SCAN relaxation in a fixed cell, 2 runs (24 k-points, 5 steps): 54 s (47 atoms) and 54 s (48 atoms) on 16 vCPUs (Intel Xeon).", "r²SCAN single point, 4 runs (47 atoms): from 24 s (24 k-points) to 2.8 min (192 k-points) on 16 vCPUs (Intel Xeon), summing to 5.3 min.", "r²SCAN single point, 2 runs (4 atoms): 4 s (288 k-points) and 25 s (2,304 k-points) on 4 vCPUs (Intel Xeon).", "Together these used 2.0 vCPU-hours.", "Its runs, timed or not, include those on the perfect crystal, but not any shared ones behind its element's energy."]}}